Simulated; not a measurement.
{"formula": "Ba2Sr3Ge3Si4", "space_group": "P-62m", "property": "Bader charges", "method": {"name": "r²SCAN, with Bader's analysis of the density", "program": "our DFT code", "known_error": "In our tests on over 100 crystals, our DFT code's and VASP's mean charges of an element differed by 0.01 e in the median, and by about 0.3 e at most, in perchlorates, where our DFT code's match a calculation with all the electrons."}, "notes": ["Sites are numbered by element in the order of the structure's list, and are given only where an element's atoms differ by 0.05 e or more.", "A Bader charge is not an oxidation state: in a salt it's usually smaller, and in an alloy it also counts how the atoms share the space.", "Our own script averages the atoms' charges, and gives any maximum of the density on a bond between two like atoms of a non-metal or metalloid to those atoms.", "Electrons between the atoms, as in an electride, count as an atom's unless the density has a maximum there."], "values": {"mean_charges_e": {"Ba": 1.18, "Sr": 1.31, "Ge": -1.09, "Si": -0.75}, "charges_of_unlike_sites_e": {"Si1": -0.69, "Si2": -0.77}, "mean_basin_volumes_Å3": {"Ba": 30.1, "Sr": 20.3, "Ge": 33.9, "Si": 25.9}}, "structure": {"cell": {"a": 9.454, "c": 4.216}, "sites": [["Ba", "2c", "1/3", "2/3", 0], ["Sr", "3g", 0.2562, 0, 0.5], ["Ge", "3g", 0.5961, 0, 0.5], ["Si", "1a", 0, 0, 0], ["Si", "3f", 0.744, 0, 0]], "relaxed_in": "r²SCAN", "starting_structure": "a calculated one, made by putting other elements into a structure from the Materials Project or the Crystallography Open Database and relaxing it with the learned potential PET-OMat"}, "ground_state": {"method": "r²SCAN", "program": "our DFT code", "energy_above_hull_meV_per_atom": 2, "magnetic_order": "none"}, "run_times": {"this_property": ["Our DFT code, r²SCAN single point with Bader charges (12 atoms, 324 k-points): 50 s on 4 vCPUs (AMD EPYC)."]}}